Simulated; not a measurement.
{"formula": "Mg(OH)2", "space_group": "P-3m1", "property": "the volume at which its energy is least, and the bulk modulus", "method": {"name": "AFQMC on the volume, starting from the crystal as relaxed in r²SCAN+rVV10", "program": "Our DFT code; VASP 6.6.1", "by_quantity": ["volume: AFQMC; in a supercell of 15 atoms, carried to the infinite crystal by the RPA"], "in_general": "Auxiliary-field quantum Monte Carlo (AFQMC), without a constraint, in a supercell of up to 168 electrons, carried to the infinite crystal by Hartree–Fock and the random-phase approximation (RPA). It takes three volumes, without vibrations. For twelve simple crystals its volumes lay 0.9% above the measurements in Goldzak et al. (2022) on average, and r²SCAN's 1.2%. Its bulk moduli missed by 2% (at most 8%), and r²SCAN's by 3%. Our DFT code does the random walk, with harder atomic datasets than a ground state's, at their own cutoff. VASP gives Hartree–Fock and the RPA. Our own scripts choose the supercells, extrapolate in the basis and the k-mesh, and add the parts.", "caveats": ["Our DFT code calculated the energy by auxiliary-field quantum Monte Carlo (AFQMC) at 7.10, 7.84 and 8.67 Å³ per atom, in a supercell of 15 atoms at one k-point, with a basis made from PBEsol's orbitals. VASP carried it to the infinite crystal by the random-phase approximation (RPA) on Hartree–Fock orbitals. The cell's shape changes as it does under a slight pressure in r²SCAN+rVV10. At each volume, r²SCAN+rVV10 relaxed the atoms.", "The errors are judged from the walk's noise, and from our tests on other crystals against measurements and in larger supercells."]}, "notes": ["Our DFT code calculated the energy by auxiliary-field quantum Monte Carlo (AFQMC) at 7.10, 7.84 and 8.67 Å³ per atom, in a supercell of 15 atoms at one k-point, with a basis made from PBEsol's orbitals. VASP carried it to the infinite crystal by the random-phase approximation (RPA) on Hartree–Fock orbitals. The cell's shape changes as it does under a slight pressure in r²SCAN+rVV10. At each volume, r²SCAN+rVV10 relaxed the atoms.", "The errors are judged from the walk's noise, and from our tests on other crystals against measurements and in larger supercells. The curve's shape is r²SCAN+rVV10's: the volume takes only its slope from AFQMC, and the bulk modulus its curvature too."], "values": {"volume_by_AFQMC_in_Å³_per_atom": 8.09, "correction_by_AFQMC_to_the_volume_in_%": 3.2, "bulk_modulus_by_AFQMC_in_GPa": null}, "structure": {"cell": {"a": 3.134, "c": 4.612}, "sites": [["Mg", "1a", 0, 0, 0], ["O", "2d", "1/3", "2/3", 0.2249], ["H", "2d", "1/3", "2/3", 0.4333]], "relaxed_in": "r²SCAN+rVV10", "starting_structure": "a measured one from the Crystallography Open Database"}, "notes_on_the_results": {"notes": ["Volume by AFQMC: 8.09 ± 0.17 Å³ per atom, with the atoms at rest, which is 3.2% larger than r²SCAN+rVV10's 7.84.", "Bulk modulus by AFQMC: no value, since its error is over 15%. The three energies give 47 ± 9 GPa, which is too unsure to count as a value.", "From the smallest volume to the largest, AFQMC's energy changes by −20 meV per atom, and r²SCAN+rVV10's by −5. Of AFQMC's, Hartree–Fock gives −50, the RPA's correlation 32 and the walk −2.", "Found in the same way, and set against r²SCAN+rVV10's, the volume with Hartree–Fock alone is far over 5% larger, and with the RPA on Hartree–Fock orbitals it is about 3% larger."], "on_the_method": {"uncertainty_of_the_calculation": {"volume": "0.17 Å³ per atom"}}}, "run_times": {"this_calculation": ["Our DFT code, PBEsol ground state (5 atoms, 75 k-points): 1 s on 4 vCPUs (Intel Xeon).", "Our DFT code, r²SCAN+rVV10 relaxation in a fixed cell, 5 runs (5 atoms, 1,176 k-points): from 5 s (1 step) to 13 s (3 steps) on 4 vCPUs (Intel Xeon), summing to 46 s.", "Our DFT code, free-projection AFQMC energy with its PBEsol orbitals, 3 runs (15 atoms, 1 k-point, 48 correlated electrons, 156 orbitals, statistical error of 0.4 meV per atom): 5.1 to 13 min each on 16 vCPUs (Intel Xeon), summing to 24 min."]}}